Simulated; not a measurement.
{"formula": "V6AlGe", "space_group": "Pm-3", "property": "orbital make-up of the electronic states", "method": {"name": "r²SCAN, with Löwdin's projections of the states", "program": "our DFT code", "known_error": "In our tests on 61 crystals, our DFT code and VASP agreed within 0.05 eV on a centre and 1 point on a share nine times in ten, but another choice of orbitals often changes a share by 10 to 60% of itself, and typically moves a centre by 0.1 eV, or by 0.3 for an early metal's d and 0.7 for a metal's p."}, "notes": ["Our DFT code projects the states on free atoms' orbitals, made orthogonal by Löwdin's method, and our own script averages over energy, so counts and shares are approximate.", "A shell's centre is the mean energy of the middle 80% of its filled states, over all its element's atoms, and its marks are the means around their 10% and 90% points. Its count includes its share of the bonds, so a formally empty shell has one too.", "Energies are from the Fermi level, and states are counted down to −17 eV. A shell may have gaps between its marks, so its centre is a mean and needn't be a level. Weight in a distant band can pull a mark far out, and the centre too.", "Densities of states are of both spins, and are converged to about 5%, except beside narrow peaks and in dips. Those at the Fermi level are averaged over about 0.1 eV, so beside a steep edge they take in its tail.", "The rest of the states lies in shells that aren't named, such as most elements' outer s, or in no orbital, as between the atoms. Most metals' empty p shells aren't projected on, so their neighbours' counts and shares take in part of that weight."], "caution": "The crystal's structure or ground state is in some doubt; see the notes after the results.", "values": {"filled_shells": {"V 3d": {"electrons_per_atom": 4.0, "centre_eV": -1.44, "lower_mark_eV": -3.5, "upper_mark_eV": -0.2}, "Al 3p": {"electrons_per_atom": 2.6, "centre_eV": -2.61, "lower_mark_eV": -4.8, "upper_mark_eV": -0.9}, "Ge 4s": {"electrons_per_atom": 1.3, "centre_eV": -9.58, "lower_mark_eV": -10.2, "upper_mark_eV": -6.4}, "Ge 4p": {"electrons_per_atom": 3.3, "centre_eV": -3.57, "lower_mark_eV": -5.1, "upper_mark_eV": -1.4}}, "states_at_the_fermi_level_per_eV_per_atom": 1.09, "mean_states_per_eV_per_atom_in_ranges_from_the_fermi_level": {"−1.5 to 0 eV": 1.2, "−0.3 to 0 eV": 1.55, "0 to 0.3 eV": 1.11, "0 to 1.5 eV": 0.7}, "shares_at_the_fermi_level_percent": {"V 3d": 88, "Al 3p": 3, "Ge 4p": 2, "the rest": 7}, "states_at_the_fermi_level_per_eV_per_atom_of_its_element": {"V 3d": 1.28, "Al 3p": 0.23, "Ge 4s": 0.019, "Ge 4p": 0.17}}, "structure": {"cell": {"a": 4.759}, "sites": [["V", "6f", 0.2499, 0, 0.5], ["Al", "1a", 0, 0, 0], ["Ge", "1b", 0.5, 0.5, 0.5]], "relaxed_in": "r²SCAN", "starting_structure": "a calculated one from the Materials Project"}, "ground_state": {"method": "r²SCAN", "program": "our DFT code", "energy_above_hull_meV_per_atom": 53, "magnetic_order": "ferromagnetic", "kind_of_order_is_decided_in_this_method": false}, "notes_on_the_results": {"notes": ["Within 1.5 eV of the Fermi level the density of states, per eV and atom and averaged over about 0.1 eV, is highest (1.78) at −0.25 eV. It stays above half of that from −0.83 to +0.33 eV. Within 1.5 eV of the Fermi level it is lowest (0.41) at +0.55 eV.", "The remaining notes are on the crystal's structure and ground state.", "The magnetic order is undecided, since the lowest states are too close to rank with confidence. DFT often gives a metal weak moments that the real one lacks, so this one's may not be real."]}, "run_times": {"this_property": ["Our DFT code, r²SCAN single point with density of states (8 atoms, 8×8×8 k-mesh, 14×14×14 k-mesh for the density of states, spin-polarised): 25 s on 16 vCPUs (AMD EPYC)."]}}